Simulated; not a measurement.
{"title": "Oxidant's insertion, on α-cristobalite SiO₂(101) with 4.9 single silanols per nm²: first AlEt₃ monomer binds at O–H and loses Et as C₂H₆; and in this step N₂O puts one oxygen into the grafted atom's bond to Et", "sort": "oxidant's insertion", "process": "Steps of this sort occur in a co-reactant's half-cycle of atomic layer deposition. These molecules and this surface are one of many combinations that were calculated for comparison, and need not be a working process.", "equation": "O–AlEt₂* + N₂O → O–AlEt(OEt)* + N₂", "notation": "A star marks what is bound to the surface. The atoms before a grafted atom count the surface's hydrogens that its ligands have taken, and it may be bonded to more. Et is ethyl.", "surface": "α-cristobalite SiO₂(101) with 4.9 single silanols per nm², carrying the product of O–H* + AlEt₃ → O–AlEt₂* + C₂H₆. Its Al atom is bonded to one O and one OH of the face's own", "molecules": ["AlEt₃, triethylaluminium", "N₂O, nitrous oxide"], "series": [{"series": "on several surfaces: first AlEt₃ monomer binds at X–H and loses Et as C₂H₆; and in this step N₂O puts one oxygen into the grafted atom's bond to Et", "what_changes": "the surface", "here": "α-cristobalite SiO₂(101) with 4.9 single silanols per nm²"}, {"series": "on α-cristobalite SiO₂(101) with 4.9 single silanols per nm²: first MEt₃ binds at O–H and loses Et as C₂H₆; and in this step N₂O puts one oxygen into the grafted atom's bond to Et", "what_changes": "the central atom M", "here": "Al"}, {"series": "on α-cristobalite SiO₂(101) with 4.9 single silanols per nm²: first AlL₃ binds at O–H and loses L as HL; and in this step N₂O puts one oxygen into the grafted atom's bond to L", "what_changes": "the ligand L", "here": "Et"}, {"series": "on α-cristobalite SiO₂(101) with 4.9 single silanols per nm²: first AlEt₃ monomer binds at O–H and loses Et as C₂H₆; and in this step a molecule puts one oxygen into the grafted atom's bond to Et", "what_changes": "the molecule", "here": "N₂O"}], "method": {"slab": "The slab was cut from the bulk crystal, with two sheets of tetrahedra. Its lowest layers are held at the bulk's places, and their cut bonds are capped with H. Its top was annealed with the learned potential PET-MAD-S 1.6, and r²SCAN+rVV10 then chose among several forms. The cell has r²SCAN+rVV10's own lattice constants. For this record DFT relaxed all but the 40 held atoms of the slab's 126 (AlSi₃₂C₄H₂₅O₆₄), in a periodic cell of 12.86 by 12.86 Å at 99° (1.63 nm²) that is 25 Å high. Any DFT that went into making the slab beforehand, as for its lattice constants, was done in our DFT code, another plane-wave PAW code.", "dft": "Plane-wave PAW DFT in VASP 6.6.1, with a cutoff of 500 eV, the Γ point alone, Gaussian smearing of 0.01 eV and a dipole correction. Each gas is one molecule in a box, at the same cutoff. The PAW datasets are VASP's Al, C_GW_new, H_GW, N_GW_new, O_GW_new and Si, whose projectors are applied in real space on slabs. Structures were converged on r²SCAN+rVV10's own forces, to 0.03 eV/Å unless a doubt says otherwise, by our optimiser, in which a learned potential only chooses the next point. Each energy is then a single point from a fresh start, with its total moment held at a whole number. Where a closed shell on a slab had orbitals that polarise easily, or a narrow gap, a start with opposed moments was tried too, and a triplet if that won, if the gap was narrow or, in r²SCAN+rVV10, if one atom had filled and empty levels close together. A molecule with a small gap was tried at other total moments. Other methods began from r²SCAN+rVV10's moments, and on a slab kept an open shell's total. The lowest state is given, and that search can miss a lower one. The values in HSE06-D3(BJ), rev-vdW-DF2 and RPBE are such single points on r²SCAN+rVV10's structures, and not those methods' own minima or saddles. RPBE has no dispersion term, so can put a state that dispersion binds, as it does a large adsorbed molecule, far too high. Short launches in RPBE start each run, seed its spins, and print the charges of r²SCAN+rVV10's orbitals, which they then hold still. Their energies and forces, of which VASP can warn, aren't used.", "search": "Paths were searched with the potential PET-MAD (PET-MAD-S 1.6, learned from r²SCAN without spin), with D3(BJ) added. From 2 choices of reacting atoms it relaxed 224 poses with the bonds half made, tried to climb from 32 of them to saddles, and drove the bonds from 20 other starts, and found 16 paths, repeats included. A second learned potential made 172 further searches for saddles and relaxed 200 poses of the adsorbed gas. The path that is given began as the second potential's proposal. 5 of the lowest paths were then tried in DFT. The record gives one that runs downhill from the gas if there is one, and otherwise the lowest, preferring those without side reactions. Each saddle has a negative curvature in DFT, and was followed down on both sides. A lower path, or another reaction altogether, may exist. Any barrier between the gas and the path's start wasn't searched for in DFT.", "zero_point_terms": "They are harmonic, from the vibrations of 17 atoms at and around the reacting bonds, with all the others held. Each is for r²SCAN+rVV10's own states, and needn't suit a method whose value is between others. DFT's are from central differences of 0.03 Å, which soften the turning of an X–H, so that a free H₂'s or HF's reads up to about 200i cm⁻¹. "}, "known_errors": ["This sort of step hasn't been checked against measurements. Where 17 of our saddles' energies from the gas were set against experiments, mostly for small molecules on silicon and metals, r²SCAN+rVV10 was off by 0.38 eV on average (70% of their mean size), and too low in 16. On the same structures the error was 0.30 eV (55%) in rev-vdW-DF2, 0.28 eV (51%) in RPBE. These checks, and any counts of repeated searches, are from calculations in our DFT code, another code. On our DFT code's structures for 81 cases, VASP's barriers and energies differed from that code's by a mean 0.016 eV in r²SCAN+rVV10 (1.4% of their mean size), by 0.009 eV or less in HSE06-D3(BJ) and RPBE (under 1%), and by 0.031 eV in rev-vdW-DF2 (3%). In the 38 quickest of 64 cases that were repeated whole, r²SCAN+rVV10's values differed by a median 0.013 eV (1%). But three of those searches ended with another path or site, and had values up to fourfold, or 1.5 eV, apart.", "In 97 random steps of this kind, searched with one potential, a second search with twice the tries found a path more than 0.1 eV lower, or one with no barrier, in 16, where barriers averaged 0.9 eV. Three slower ones hadn't ended, and neither search can find a mechanism that wasn't among its routes.", "In our DFT code, a finer k-mesh moved barriers and reaction energies by under 0.01 eV on average (under 1%), and by 0.17 eV at most.", "Energies are electronic ones, extrapolated to no smearing, with no zero-point, thermal or entropy terms and no spin–orbit coupling. They hold for this slab and coverage, and the slab's size wasn't varied for this case."], "reacting_bonds": {"site_and_mechanism": "with the oxygen entering the bond", "bonds_to_form": ["Al112–O129", "C114–O129"], "bonds_to_break": ["Al112–C114", "O129–N128"]}, "outcome": "One saddle was found on the path.", "values": [{"quantity": "barrier", "definition": "The energy of the saddle less that of the adsorbed complex. The path itself starts 0.05 eV above the latter, and no barrier between those two was calculated.", "eV": {"r²SCAN+rVV10": 1.46, "HSE06-D3(BJ)": 1.81, "rev-vdW-DF2": 1.33, "RPBE": 1.49}, "agreement": "The slab's 3 methods with dispersion span 0.48 eV, or 33% of r²SCAN+rVV10's value.", "zero_point_term_to_add_eV": {"r²SCAN+rVV10": -0.07}}, {"quantity": "saddle's energy from the gas", "definition": "The energy of the saddle less that of the reactants apart. It's negative where the saddle lies below the gas's level.", "eV": {"r²SCAN+rVV10": 1.18, "HSE06-D3(BJ)": 1.56, "rev-vdW-DF2": 1.1, "RPBE": 1.64}, "agreement": "The slab's 3 methods with dispersion agree on the sign, and span 0.46 eV, or 39% of r²SCAN+rVV10's value. RPBE, without dispersion, has the same sign as r²SCAN+rVV10.", "zero_point_term_to_add_eV": {"r²SCAN+rVV10": -0.05}}, {"quantity": "reverse barrier", "definition": "The energy of the saddle less that of the path's end.", "eV": {"r²SCAN+rVV10": 5.2, "HSE06-D3(BJ)": 5.62, "rev-vdW-DF2": 4.91, "RPBE": 5.02}, "agreement": "The slab's 3 methods with dispersion span 0.71 eV, or 14% of r²SCAN+rVV10's value.", "zero_point_term_to_add_eV": {"r²SCAN+rVV10": -0.08}}, {"quantity": "largest rise", "definition": "Each method's own largest rise from one state to a later one, between the reactants and the products, among the states that it calculated. In r²SCAN+rVV10 it's from the adsorbed complex to the saddle.", "eV": {"r²SCAN+rVV10": 1.46, "HSE06-D3(BJ)": 1.81, "rev-vdW-DF2": 1.33, "RPBE": 1.64}, "agreement": "The slab's 3 methods with dispersion span 0.48 eV, or 33% of r²SCAN+rVV10's value.", "zero_point_term_to_add_eV": {"r²SCAN+rVV10": -0.07}}, {"quantity": "adsorption energy", "definition": "The energy of the adsorbed complex less that of the reactants apart. It's negative where the gas binds, before it reacts. Only places near the reacting sites were searched.", "eV": {"r²SCAN+rVV10": -0.28, "HSE06-D3(BJ)": -0.25, "rev-vdW-DF2": -0.23, "RPBE": 0.15}, "agreement": "The slab's 3 methods with dispersion agree on the sign, and span 0.05 eV, or 18% of r²SCAN+rVV10's value. RPBE, without dispersion, has the opposite sign to r²SCAN+rVV10.", "zero_point_term_to_add_eV": {"r²SCAN+rVV10": 0.02}}, {"quantity": "reaction energy", "definition": "The energy of the products apart less that of the reactants apart. It's negative where the step releases energy. The surface after was relaxed from this path's end, and may not be in its lowest form.", "eV": {"r²SCAN+rVV10": -3.88, "HSE06-D3(BJ)": -3.91, "rev-vdW-DF2": -3.69, "RPBE": -3.51}, "agreement": "The slab's 3 methods with dispersion agree on the sign, and span 0.22 eV, or 6% of r²SCAN+rVV10's value. RPBE, without dispersion, has the same sign as r²SCAN+rVV10.", "zero_point_term_to_add_eV": {"r²SCAN+rVV10": 0.02}}, {"quantity": "reaction energy to the lowest product found", "definition": "The same equation's energy, to the lowest product of a separate search over sites and conformers, which a learned potential proposed and DFT relaxed. No path to that product was calculated. This case's series take this value. Its route or site, before it relaxed: with the oxygen entering the bond. In it Al112 is bonded to O98, O129, C121 and O104; C114 is bonded to H119, H118, O129 and C113; O129 is bonded to C114 and Al112.", "eV": {"r²SCAN+rVV10": -3.97, "HSE06-D3(BJ)": -4.01, "rev-vdW-DF2": -3.79, "RPBE": -3.51}, "agreement": "The slab's 3 methods with dispersion agree on the sign, and span 0.22 eV, or 6% of r²SCAN+rVV10's value. RPBE, without dispersion, has the same sign as r²SCAN+rVV10."}, {"quantity": "reaction energy before anything leaves", "definition": "The energy of the path's end less that of the reactants apart.", "eV": {"r²SCAN+rVV10": -4.02, "HSE06-D3(BJ)": -4.06, "rev-vdW-DF2": -3.82, "RPBE": -3.38}, "agreement": "The slab's 3 methods with dispersion agree on the sign, and span 0.24 eV, or 6% of r²SCAN+rVV10's value. RPBE, without dispersion, has the same sign as r²SCAN+rVV10.", "zero_point_term_to_add_eV": {"r²SCAN+rVV10": 0.03}}, {"quantity": "desorption energy of what leaves", "definition": "The energy of the products apart less that of the path's end. It includes the surface's relaxation afterwards, and no barrier to it was searched for.", "eV": {"r²SCAN+rVV10": 0.15, "HSE06-D3(BJ)": 0.15, "rev-vdW-DF2": 0.13, "RPBE": -0.13}, "agreement": "The slab's 3 methods with dispersion agree on the sign, and span 0.02 eV, or 13% of r²SCAN+rVV10's value. RPBE, without dispersion, has the opposite sign to r²SCAN+rVV10.", "zero_point_term_to_add_eV": {"r²SCAN+rVV10": -0.01}}], "rate_constants": {"about": "log₁₀ of rates in s⁻¹ over one saddle at one site, by harmonic transition-state theory. Each takes its method's energies, and r²SCAN+rVV10's quantum vibrations of the atoms that the zero-point terms cover, with those under 50 cm⁻¹ raised to that. The spread is that of the methods with dispersion. It isn't the whole error, since tunnelling, other paths, anharmonic motion and the other atoms' entropy are left out. None is given where a barrier is too low for the theory, or from a molecule that the method binds by under 3kT. They haven't been checked against measurements, and aren't rates of growth or etching.", "tables": [{"of": "From the gas over the saddle. It's for a free site and an ideal gas at 1 Torr, and holds while adsorbed molecules mostly desorb again. None is given where they would mostly fill the site.", "rates": [{"celsius": 100, "log10_per_second": {"r²SCAN+rVV10": -13.5, "HSE06-D3(BJ)": -18.7, "rev-vdW-DF2": -12.4, "RPBE": -19.7}, "spread_in_decades": 6.3}, {"celsius": 200, "log10_per_second": {"r²SCAN+rVV10": -10.2, "HSE06-D3(BJ)": -14.2, "rev-vdW-DF2": -9.3, "RPBE": -15.0}, "spread_in_decades": 4.9}, {"celsius": 300, "log10_per_second": {"r²SCAN+rVV10": -7.9, "HSE06-D3(BJ)": -11.3, "rev-vdW-DF2": -7.2, "RPBE": -12.0}, "spread_in_decades": 4.1}, {"celsius": 400, "log10_per_second": {"r²SCAN+rVV10": -6.4, "HSE06-D3(BJ)": -9.2, "rev-vdW-DF2": -5.7, "RPBE": -9.8}, "spread_in_decades": 3.5}]}, {"of": "From the adsorbed complex over the saddle. The molecule can desorb instead, so this doesn't rank gases by how readily they react.", "rates": [{"celsius": 100, "log10_per_second": {"r²SCAN+rVV10": -6.9, "HSE06-D3(BJ)": -11.7, "rev-vdW-DF2": -5.1, "RPBE": null}, "spread_in_decades": 6.6}, {"celsius": 200, "log10_per_second": {"r²SCAN+rVV10": -2.9, "HSE06-D3(BJ)": -6.6, "rev-vdW-DF2": -1.5, "RPBE": null}, "spread_in_decades": 5.1}, {"celsius": 300, "log10_per_second": {"r²SCAN+rVV10": -0.3, "HSE06-D3(BJ)": -3.4, "rev-vdW-DF2": 0.9, "RPBE": null}, "spread_in_decades": 4.3}, {"celsius": 400, "log10_per_second": {"r²SCAN+rVV10": 1.6, "HSE06-D3(BJ)": -1.1, "rev-vdW-DF2": 2.6, "RPBE": null}, "spread_in_decades": 3.7}]}, {"of": "Backwards from the path's end over the saddle. The molecule can desorb instead, so this doesn't rank gases by how readily they react.", "rates": [{"celsius": 100, "log10_per_second": {"r²SCAN+rVV10": -58.4, "HSE06-D3(BJ)": -64.0, "rev-vdW-DF2": -54.5, "RPBE": null}, "spread_in_decades": 9.5}, {"celsius": 200, "log10_per_second": {"r²SCAN+rVV10": -43.8, "HSE06-D3(BJ)": -48.2, "rev-vdW-DF2": null, "RPBE": null}}]}]}, "notes": ["HSE06-D3(BJ)'s exact exchange is on VASP's coarser grid (PRECFOCK = Fast). "], "states": {"about": "All of these are r²SCAN+rVV10's, unless a key names another method. An atom's number is its place in the cell, and a bonded neighbour is any atom within about 1.3 times the sum of the covalent radii, which at a saddle can be a mere contact. Energies count from the surface before the step, with any arriving gas far away. An imaginary wavenumber is from DFT's curvature along a direction that the optimiser's model gave, so its size is roughly a lower limit. Stiff vibrations are the harmonic ones above 1300 cm⁻¹, of the atoms around the reacting bonds alone. A slab's gap and edges are those of the whole thin slab at its k-points, surface states and underside included, so they aren't the material's own. Where a molecule has no bound empty level, its LUMO is a state of its box. The dipole is the whole cell's, and is positive where its positive end is on top. Bader's charges are from VASP's smooth valence density, in basins that critic2 found, and in tests lay up to 0.23 e from those of our DFT code (about 6% of Si's, and 10% of H's). Bader's charges are left out where their basins were doubtful, and on a slab with covalent bonds between like atoms, where their signs can mislead. Hirshfeld's are on another scale, and are usually several times smaller. ", "in_order": [{"state": "the surface before the step", "is": "a minimum", "lengths_Å": {"Al112–C114": 1.97}, "bonded_neighbours_Å": {"Al112": "O98 1.75, O104 2.01, C121 1.96, C114 1.97", "C114": "H118 1.10, H119 1.10, C113 1.54, Al112 1.97"}, "bader_charges_e": {"Al112": 2.36, "C114": -0.59}, "hirshfeld_charges_e": {"Al112": 0.47, "C114": -0.22}, "gap_eV": {"r²SCAN+rVV10": 4.27, "HSE06-D3(BJ)": 5.11}, "band_edges_from_the_vacuum_eV": {"r²SCAN+rVV10": {"highest_filled": -5.91, "lowest_empty": -1.64}, "HSE06-D3(BJ)": {"highest_filled": -6.53, "lowest_empty": -1.42}}, "dipole_e_Å": -0.14}, {"state": "the arriving gas", "is": "a molecule of N₂O", "lengths_Å": {"O129–N128": 1.18}, "stiff_vibrations_per_cm": [1355, 2382], "bonded_neighbours_Å": {"N128": "N127 1.13, O129 1.18", "O129": "N128 1.18"}, "bader_charges_e": {"N128": 0.11, "O129": -0.4}, "hirshfeld_charges_e": {"N128": 0.21, "O129": -0.12}, "homo_lumo_gap_eV": {"r²SCAN+rVV10": 7.38, "HSE06-D3(BJ)": 8.59}}, {"state": "the adsorbed complex", "is": "a minimum off the path, the lowest that was found with the gas whole, which may lie at another site", "energy_eV": -0.28, "lengths_Å": {"O129–N128": 1.18, "O129–H103": 2.45, "N128–O98": 3.01}, "bonded_neighbours_Å": {"O98": "Si74 1.59, Al112 1.76", "H103": "O100 0.97", "N128": "N127 1.13, O129 1.18", "O129": "N128 1.18"}, "bader_charges_e": {"O98": -1.63, "H103": 0.7, "N128": 0.13, "O129": -0.43, "sum over the atoms from the gas": -0.01}, "hirshfeld_charges_e": {"O98": -0.37, "H103": 0.14, "N128": 0.22, "O129": -0.09}, "gap_eV": {"r²SCAN+rVV10": 4.28, "HSE06-D3(BJ)": 5.13}, "dipole_e_Å": -0.12}, {"state": "the path's start", "is": "a minimum", "energy_eV": -0.23, "lengths_Å": {"Al112–O129": 3.31, "C114–O129": 3.34, "Al112–C114": 1.98, "O129–N128": 1.18}}, {"state": "the saddle", "is": "a saddle", "energy_eV": 1.18, "lengths_Å": {"Al112–O129": 1.9, "C114–O129": 2.29, "Al112–C114": 2.14, "O129–N128": 1.47}, "angles_deg": {"C114–Al112–O129": 69, "N128–O129–Al112": 116, "Al112–C114–O129": 51, "N128–O129–C114": 169}, "imaginary_wavenumber_per_cm": 716, "bonded_neighbours_Å": {"Al112": "O98 1.76, O129 1.90, O104 2.15, C121 1.96, C114 2.14", "C114": "H118 1.09, H119 1.10, C113 1.52, Al112 2.14", "N128": "N127 1.12, O129 1.47", "O129": "N128 1.47, Al112 1.90"}, "bader_charges_e": {"Al112": 2.39, "C114": -0.39, "N128": 0.05, "O129": -0.65}, "hirshfeld_charges_e": {"Al112": 0.42, "C114": -0.13, "N128": 0.14, "O129": -0.13}, "gap_eV": {"r²SCAN+rVV10": 1.88, "HSE06-D3(BJ)": 2.68}, "dipole_e_Å": 0.0}, {"state": "the path's end", "is": "a minimum", "energy_eV": -4.02, "lengths_Å": {"Al112–O129": 1.74, "C114–O129": 1.42, "Al112–C114": 2.88, "O129–N128": 3.83}, "bonded_neighbours_Å": {"Al112": "O98 1.73, O129 1.74, O104 1.98, C121 1.95", "C114": "H118 1.10, H119 1.10, O129 1.42, C113 1.51", "N128": "N127 1.10", "O129": "C114 1.42, Al112 1.74"}, "bader_charges_e": {"Al112": 2.41, "C114": 0.56, "N128": 0.02, "O129": -1.37}, "hirshfeld_charges_e": {"Al112": 0.51, "C114": 0.01, "N128": 0.02, "O129": -0.25}, "gap_eV": {"r²SCAN+rVV10": 4.81, "HSE06-D3(BJ)": 5.72}, "dipole_e_Å": -0.04}, {"state": "the surface after the step", "is": "a minimum", "lengths_Å": {"Al112–O129": 1.74, "C114–O129": 1.42, "Al112–C114": 2.88}, "bonded_neighbours_Å": {"Al112": "O98 1.73, O129 1.74, O104 1.98, C121 1.95", "C114": "H118 1.10, H119 1.10, O129 1.42, C113 1.51", "O129": "C114 1.42, Al112 1.74"}, "bader_charges_e": {"Al112": 2.42, "C114": 0.57, "O129": -1.37}, "hirshfeld_charges_e": {"Al112": 0.52, "C114": 0.01, "O129": -0.25}, "gap_eV": {"r²SCAN+rVV10": 4.81, "HSE06-D3(BJ)": 5.7}, "band_edges_from_the_vacuum_eV": {"r²SCAN+rVV10": {"highest_filled": -6.35, "lowest_empty": -1.55}, "HSE06-D3(BJ)": {"highest_filled": -7.04, "lowest_empty": -1.34}}, "dipole_e_Å": -0.02}, {"state": "the leaving gas", "is": "a molecule of N₂", "stiff_vibrations_per_cm": [2476], "bonded_neighbours_Å": {"N128": "N127 1.10"}, "hirshfeld_charges_e": {"N128": 0.0}, "homo_lumo_gap_eV": {"r²SCAN+rVV10": 9.08, "HSE06-D3(BJ)": 10.75}}]}, "structures": {"about": "Positions in Å of the reacting groups and the atoms that hold them, with the vacuum along +z. The slab is periodic in its plane, so two bonded atoms may be printed a cell apart. The minima and saddles are r²SCAN+rVV10's.", "the path's start": "O98 1.58 11.37 13.84; O104 4.57 11.37 14.02; Al112 2.86 11.55 15.04; C113 4.41 13.41 16.64; C114 3.18 13.37 15.72; H118 2.32 13.76 16.30; H119 3.35 14.10 14.91; C121 2.98 9.96 16.18; N127 -1.49 11.06 15.30; N128 -0.78 11.84 15.73; O129 -0.05 12.65 16.18", "the saddle": "O98 1.64 11.39 13.78; O104 4.56 11.47 14.08; Al112 2.70 11.68 15.15; C113 4.53 13.26 16.73; C114 3.48 13.60 15.68; H118 2.86 14.43 16.03; H119 3.89 13.88 14.71; C121 3.06 10.08 16.24; N127 -0.82 11.86 15.41; N128 0.03 12.18 16.07; O129 1.40 12.71 16.08", "the path's end": "O98 1.59 11.29 13.84; O104 4.56 11.52 14.08; Al112 2.82 11.66 15.00; C113 4.58 13.82 16.80; C114 3.72 14.31 15.65; H118 3.22 15.24 15.93; H119 4.35 14.54 14.78; C121 3.07 10.32 16.39; N127 -1.21 11.70 15.31; N128 -0.79 12.16 16.21; O129 2.72 13.37 15.28"}, "run_times": ["search for the lowest product with the learned potential PET-MAD and D3(BJ), 2 runs (129 to 134 atoms): 576 to 631 s each on 16 vCPUs (AMD EPYC, Intel Xeon).", "first guesses at the step's saddles with the learned potential PET-MAD and D3(BJ), 2 runs (129 to 134 atoms): 420 to 594 s each on 16 vCPUs (AMD EPYC).", "relaxations with a learned potential, and not DFT, 3 runs (126 to 129 atoms): 31 to 60 s each on one shared H100.", "checks of the proposed structures with the learned potential PET-MAD and D3(BJ), 3 runs (129 to 134 atoms): 56 to 339 s each on 8 vCPUs (AMD EPYC, Intel Xeon).", "r²SCAN+rVV10 relaxation in VASP, with the learned potential PET-MAD choosing the steps (112 atoms): 765 s on 16 vCPUs (AMD EPYC).", "r²SCAN+rVV10 single point in VASP, after a rough start in RPBE, 19 runs (112 to 129 atoms): 248 to 1,195 s each on 32 vCPUs (AMD EPYC, Intel Xeon).", "r²SCAN+rVV10 relaxation of a molecule in VASP, with the learned potential PET-MAD choosing the steps, 4 runs (2 to 22 atoms): 81 to 2,821 s each on 8 vCPUs (AMD EPYC).", "r²SCAN+rVV10 single point of a molecule in VASP, after a rough start in RPBE, 3 runs (2 to 22 atoms): 88 to 206 s each on 8 vCPUs (AMD EPYC).", "r²SCAN+rVV10 relaxation in VASP, with the learned potential PET-MAD choosing the steps, 15 runs (126 to 129 atoms): 343 to 898 s each on 32 vCPUs (AMD EPYC, Intel Xeon).", "search for the step's paths with the learned potential PET-MAD and D3(BJ) (129 atoms): 7,050 s on 16 vCPUs (AMD EPYC).", "searches for saddles and their ends with a learned potential, and not DFT, 3 runs (129 atoms): 32 to 301 s each on one shared H100.", "turning groups about their bonds, with no energies: 3 s on 4 vCPUs (Intel Xeon).", "r²SCAN+rVV10 search for saddles and their ends in VASP, with the learned potential PET-MAD choosing the steps (129 atoms): 9,676 s on 32 vCPUs (Intel Xeon).", "rev-vdW-DF2 single point in VASP, after a rough start in RPBE, 6 runs (126 to 129 atoms): 211 to 637 s each on 16 vCPUs (AMD EPYC, Intel Xeon).", "RPBE single point in VASP, after a rough start in RPBE, 6 runs (126 to 129 atoms): 191 to 667 s each on 16 vCPUs (AMD EPYC, Intel Xeon).", "HSE06-D3(BJ) single point in VASP, after a rough start in RPBE, 6 runs (126 to 129 atoms): 486 to 3,328 s each on 32 vCPUs (AMD EPYC, Intel Xeon).", "rev-vdW-DF2 single point of a molecule in VASP, after a rough start in RPBE, 2 runs (2 to 3 atoms): 33 to 38 s each on 8 vCPUs (AMD EPYC, Intel Xeon).", "RPBE single point of a molecule in VASP, after a rough start in RPBE, 2 runs (2 to 3 atoms): 21 s each on 8 vCPUs (AMD EPYC, Intel Xeon).", "HSE06-D3(BJ) single point of a molecule in VASP, after a rough start in RPBE, 2 runs (2 to 3 atoms): 30 to 31 s each on 8 vCPUs (AMD EPYC).", "r²SCAN+rVV10 force constants by finite differences in VASP, 5 runs (126 to 129 atoms): 5,889 to 12,350 s each on 32 vCPUs (AMD EPYC).", "r²SCAN+rVV10 force constants by finite differences in VASP, 2 runs (2 to 3 atoms): 319 to 437 s each on 8 vCPUs (AMD EPYC, Intel Xeon)."]}